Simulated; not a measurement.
{"formula": "C22H12S2", "space_group": "P1", "property": "spin–orbit splittings at the band edges", "method": {"name": "r²SCAN with spin–orbit coupling", "program": "dft", "known_error": "In our tests on 11 semiconductors with no atom heavier than tellurium, r²SCAN's split-off energies were typically 5% under the measured ones (in Carrier and Wei, arXiv:cond-mat/0403409), while its gaps are usually too narrow, and its spin splittings have had only one test against measurement (Sakano et al., arXiv:1205.3005)."}, "notes": ["The bands, and so the gap, were made self-consistent with spin–orbit coupling, with no atom moved.", "Coordinates of k are in the reciprocal axes of the conventional cell."], "caution": "The crystal's structure or ground state is in some doubt; see the notes after the results.", "values": {"r²SCAN_gap_without_the_coupling_eV": 1.39, "r²SCAN_gap_with_the_coupling_eV": 1.39, "valence_top_at": "Γ", "conduction_bottom_at": "near k = (0.33, 0, −0.5)", "valence_spin_splitting_meV": 0, "valence_spin_splitting_coefficient_α_eV_Å": "under 0.05", "conduction_spin_splitting_meV": 0}, "structure": {"cell": {"a": 6.137, "b": 7.416, "c": 16.067, "alpha": 91, "beta": 92.36, "gamma": 90.12}, "sites": [["C", "1a", 0, 0, 0], ["C", "1a", -0.0013, 0.3882, 0.3523], ["C", "1a", 0.061, 0.4922, 0.9915], ["C", "1a", 0.0816, 0.4528, 0.9067], ["C", "1a", 0.1235, 0.9746, 0.2273], ["C", "1a", 0.1361, 0.3658, 0.493], ["C", "1a", 0.1434, 0.3914, 0.6469], ["C", "1a", 0.1476, 0.3909, 0.7357], ["C", "1a", 0.1476, 0.0103, 0.145], ["C", "1a", 0.1648, 0.3373, 0.4082], ["C", "1a", 0.2103, 0.4965, 0.1363], ["C", "1a", 0.2268, 0.4528, 0.0502], ["C", "1a", 0.2798, 0.3693, 0.8792], ["C", "1a", 0.3074, 0.3389, 0.793], ["C", "1a", 0.3104, 0.8253, 0.5276], ["C", "1a", 0.3432, 0.8394, 0.4433], ["C", "1a", 0.3763, 0.4562, 0.1923], ["C", "1a", 0.4229, 0.3668, 0.0231], ["C", "1a", 0.4437, 0.3267, 0.9387], ["C", "1a", 0.4652, 0.8295, 0.9093], ["C", "1a", 0.4726, 0.8874, 0.5851], ["C", "1a", 0.4774, 0.8958, 0.6736], ["C", "1a", 0.4896, 0.8668, 0.8272], ["C", "1a", 0.5351, 0.9165, 0.4151], ["C", "1a", 0.5675, 0.3685, 0.1659], ["C", "1a", 0.5904, 0.3256, 0.0836], ["C", "1a", 0.6194, 0.8334, 0.0526], ["C", "1a", 0.6367, 0.872, 0.9683], ["C", "1a", 0.6699, 0.9576, 0.5556], ["C", "1a", 0.6701, 0.9617, 0.7096], ["C", "1a", 0.6863, 0.9481, 0.7984], ["C", "1a", 0.7002, 0.9757, 0.4707], ["C", "1a", 0.7682, 0.841, 0.1973], ["C", "1a", 0.778, 0.4973, 0.4643], ["C", "1a", 0.7859, 0.8769, 0.1112], ["C", "1a", 0.808, 0.4692, 0.3803], ["C", "1a", 0.8333, 0.9566, 0.9408], ["C", "1a", 0.8527, 0.9936, 0.8552], ["C", "1a", 0.9148, 0.4978, 0.8472], ["C", "1a", 0.9322, 0.8882, 0.2537], ["C", "1a", 0.9417, 0.4442, 0.5221], ["C", "1a", 0.9473, 0.4667, 0.7645], ["C", "1a", 0.9522, 0.4559, 0.6105], ["C", "1a", 0.9812, 0.9628, 0.0842], ["H", "1a", 0.018, 0.3651, 0.2863], ["H", "1a", 0.064, 0.5637, 0.1564], ["H", "1a", 0.1469, 0.0653, 0.9799], ["H", "1a", 0.1609, 0.7678, 0.5495], ["H", "1a", 0.2503, 0.0137, 0.2731], ["H", "1a", 0.2194, 0.7893, 0.3986], ["H", "1a", 0.2936, 0.0764, 0.1249], ["H", "1a", 0.3131, 0.2757, 0.3868], ["H", "1a", 0.3182, 0.7661, 0.9303], ["H", "1a", 0.361, 0.4911, 0.2577], ["H", "1a", 0.4586, 0.2804, 0.7726], ["H", "1a", 0.4722, 0.769, 0.073], ["H", "1a", 0.5567, 0.9291, 0.3489], ["H", "1a", 0.5921, 0.263, 0.9184], ["H", "1a", 0.621, 0.7752, 0.2168], ["H", "1a", 0.6307, 0.5603, 0.4857], ["H", "1a", 0.6956, 0.3338, 0.2113], ["H", "1a", 0.6829, 0.5117, 0.3353], ["H", "1a", 0.7364, 0.2592, 0.0631], ["H", "1a", 0.766, 0.5598, 0.8679], ["H", "1a", 0.8486, 0.0352, 0.4488], ["H", "1a", 0.9166, 0.8596, 0.3192], ["H", "1a", 0.9133, 0.5572, 0.0117], ["H", "1a", 1.0007, 0.0568, 0.8348], ["S", "1a", 0.2979, 0.82, 0.7459], ["S", "1a", 0.3224, 0.3152, 0.5738], ["S", "1a", 0.7643, 0.5217, 0.6827], ["S", "1a", 0.8539, 0.0209, 0.6361]], "relaxed_in": "r²SCAN+rVV10", "starting_structure": "a measured one from the Crystallography Open Database"}, "ground_state": {"method": "r²SCAN+rVV10", "program": "dft", "energy_above_hull_meV_per_atom": 159, "magnetic_order": "none"}, "notes_on_the_results": {"notes": ["Without the coupling, neither edge is a threefold level that lies clear of the other bands, so no split-off energy is given.", "Spins at the valence edge: the band's two branches lie within 1 meV of each other. Near Γ they have no splitting that is linear in k, or one with a coefficient under 0.05 eV Å.", "Spins at the conduction edge: the band's two branches lie within 1 meV of each other. The edge lies 0.171 Å⁻¹ from the zone-boundary point k = (0.5, 0, −0.5), where time reversal makes them meet, and 5.7 meV lower than the band there. That is more than the splitting, so the edge has been moved by something else, and no linear coefficient describes it.", "The remaining notes are on the crystal's structure and ground state.", "In our tests on crystals of molecules, so narrow a gap in r²SCAN+rVV10 was typically 25 to 40% narrower than HSE06's, which may itself be too narrow."]}, "run_times": {"this_property": ["r²SCAN single point, 2 runs (72 atoms): 27 s (18 k-points) and 71 s (60 k-points) on 16 vCPUs (Intel Xeon).", "r²SCAN single point with band energies, 3 runs (72 atoms, 18 k-points): from 39 s (bands at 15 k-points) to 83 s (bands at 37 k-points) on 16 vCPUs (Intel Xeon), summing to 3.4 min.", "r²SCAN+SOC single point with band energies (72 atoms, 18 k-points, with a search for the band edges over many further k-points): 5.2 min on 16 vCPUs (Intel Xeon).", "Together these used 2.7 vCPU-hours."]}}